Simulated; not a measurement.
{"formula": "SrNi2O4", "space_group": "P2_1/m", "property": "band gap", "method": {"name": "HSE06, without phonons or spin–orbit coupling", "program": "dft", "known_error": "In our tests on 44 magnetic insulators of 3d metals, HSE06 missed the measured gap, mostly an edge of absorption, by 0.7 eV on average, and was usually too wide."}, "notes": ["The least direct gap is taken within one spin.", "HSE06's band edges were sought on its k-mesh, at points where the ground state's bands lie at or near their edges, and where its own levels pointed to a narrower gap. So a place that symmetry doesn't fix is usually taken from those bands, and is only rough.", "HSE06 can hold up moments and open a false gap in a compound that is really a metal, as many with one d electron or a mixed valence are.", "Coordinates of k are in the reciprocal axes of the conventional cell.", "The remaining notes are on the crystal's structure and ground state.", "r²SCAN+U can choose the wrong magnetic order, or give one to a crystal that really has none.", "With a U, an order of the d orbitals can distort a crystal far more than it really does."], "caution": "The crystal's structure or ground state is in some doubt; see the notes after the results.", "structure": {"cell": {"a": 4.979, "b": 11.416, "c": 5.923, "beta": 90.42}, "sites": [["Sr", "2e", 0.1245, 0.25, 0.2922], ["Sr", "2e", 0.5392, 0.25, 0.8], ["Ni", "2a", 0, 0, 0], ["Ni", "2c", 0, 0, 0.5], ["Ni", "4f", 0.4991, 0.0062, 0.2523], ["O", "4f", 0.1782, 0.5829, 0.2769], ["O", "4f", 0.1824, 0.5906, 0.7809], ["O", "4f", 0.3199, 0.0949, 0.0288], ["O", "4f", 0.3239, 0.0925, 0.5338]], "relaxed_in": "r²SCAN+U (U = 2.4 eV on Ni)", "starting_structure": "a guess, made by putting other elements into a known structure and scaling its cell"}, "values": {"band_gap_eV": 2.03, "gap_type": "indirect", "valence_top_at": "Γ", "conduction_bottom_at": "near k = (0.3, 0, −0.4)", "least_direct_gap_eV": 2.17, "least_direct_gap_at": "zone-boundary point k = (0.5, 0, 0)", "sizes_of_the_largest_moments_within_atomic_spheres_μB": {"Ni": 0.88}}, "ground_state": {"method": "r²SCAN+U", "program": "dft", "energy_above_hull_meV_per_atom": 57, "band_gap_eV": 0.51, "magnetic_order": "ferromagnetic", "kind_of_order_is_decided_in_this_method": false}, "notes_on_the_results": {"notes": ["Both edges belong to the majority spin.", "The remaining notes are on the crystal's structure and ground state.", "The crystal's relaxation began in space group Pmmn with 28 atoms in the primitive cell, and didn't keep that symmetry.", "The magnetic order is undecided, since the lowest states are too close to rank with confidence.", "The gap depends on the order: in r²SCAN+U and on the same k-points, another state, with opposed spins and no net moment, has a gap that is 0.11 eV wider."]}, "run_times": {"this_property": ["HSE06 single point with band energies (28 atoms, 24 k-points, bands at 7 k-points, spin-polarised): 2.5 min on 16 vCPUs (AMD EPYC)."]}}